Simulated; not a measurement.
{"formula": "Ag4Zn2Al3", "space_group": "C2/m", "property": "relaxed structure and formation energy", "method": {"name": "r²SCAN", "program": "dft", "known_error": "On alloys and other crystals with few anions or none in our tests, it missed measured formation enthalpies by 0.05 eV per atom and volumes by 1.5% on average. Its competing phases and elements may have used any of our builds. Put on one zero, their energies agreed within 0.13 meV per atom in nine of ten, but about one magnetic run in fifty ended in another state."}, "notes": ["A learned potential took the relaxation's first steps, and DFT finished it. No distortion of lower symmetry was looked for, except any that an order of spins or orbitals brings, so the crystal may be unstable against one.", "The hull is built from a list of measured and predicted phases of these elements, in the same method. Most of those were relaxed by a learned potential and then loosely by DFT, which in a few left the potential's cell as it was.", "In our tests the cohesive energies of 22 transition metals missed by 0.4 eV per atom on average, and a compound carries its elements' errors in proportion.", "The states at the Fermi level are averaged over about 0.1 eV.", "A label such as Ag1 counts that element's sites, in the structure's order.", "The formation energy is relative to fcc Ag, hcp Zn and fcc Al.", "Our list of phases has no other structure of this formula, so none was compared."], "structure": {"cell": {"a": 9.02, "b": 2.951, "c": 11.254, "beta": 102.39}, "sites": [["Ag", "4i", 0.1199, 0, 0.4362], ["Ag", "4i", 0.3099, 0, 0.1092], ["Zn", "4i", 0.386, 0, 0.7799], ["Al", "2a", 0, 0, 0], ["Al", "4i", 0.3717, 0, 0.3459]], "relaxed_in": "r²SCAN", "before_relaxation": {"source": "a calculated one from the Alexandria database", "space_group": "C2/m", "cell": {"a": 9.025, "b": 3.007, "c": 11.415, "beta": 101.82}, "sites": [["Ag", "4i", 0.1206, 0, 0.4363], ["Ag", "4i", 0.3095, 0, 0.109], ["Zn", "4i", 0.3865, 0, 0.7795], ["Al", "2a", 0, 0, 0], ["Al", "4i", 0.3733, 0, 0.3454]]}}, "values": {"formation_energy_eV_per_atom": -0.006, "energy_above_hull_meV_per_atom": 38, "cohesive_energy_eV_per_atom": 2.81, "band_gap_eV": 0.0, "states_at_fermi_level_per_eV_per_atom": 0.25, "unenhanced_sommerfeld_coefficient_mJ_per_K2_per_mol_of_atoms": 0.58, "density_g_per_cm3": 7.3, "volume_Å3_per_atom": 16.25, "magnetic_order": "none", "dimensions_of_bonding": 3, "is_polar": false, "nearest_neighbours_Å": {"Ag–Al": 2.6, "Ag–Zn": 2.76}, "neighbours": {"Ag1": "5 Al (1 at 2.68, 2 at 2.69 and 2 at 2.85 Å), 2 Zn at 2.84 Å and 5 Ag (1 at 2.84, 2 at 2.88 and 2 at 2.95 Å) [cuboctahedron]", "Ag2": "4 Al (1 at 2.60, 2 at 2.74 and 1 at 2.80 Å), 3 Zn (1 at 2.76 and 2 at 2.79 Å) and 4 Ag (2 at 2.87 and 2 at 2.95 Å)", "Zn": "5 Ag (1 at 2.76, 2 at 2.79 and 2 at 2.84 Å), 5 Al (1 at 2.85, 2 at 2.86 and 2 at 2.88 Å) and 2 Zn at 2.95 Å", "Al1": "6 Ag (4 at 2.74 and 2 at 2.80 Å), 4 Zn at 2.88 Å and 2 Al at 2.95 Å [cuboctahedron]", "Al2": "6 Ag at 2.60 to 2.85 Å, 3 Zn (1 at 2.85 and 2 at 2.86 Å) and 2 Al at 2.95 Å"}, "lowest_mixture_of_other_formulas": [{"formula": "AgAl", "space_group": "Pmmn", "share_of_atoms": 0.667, "formation_energy_eV_per_atom": -0.043, "structure_is_from": "Alexandria"}, {"formula": "AgZn2", "space_group": "Fd-3m", "share_of_atoms": 0.333, "formation_energy_eV_per_atom": -0.048, "structure_is_by_analogy": true}], "energy_above_that_mixture_meV_per_atom": 38}, "notes_on_the_results": {"notes": ["No lower state came from starting with parallel spins."]}, "run_times": {"relaxation_and_ground_state": ["The learned potential PET-MAD, first guess at the structure, which DFT may not use (9 atoms): 15 s on 4 vCPUs (AMD EPYC).", "r²SCAN single point, 2 runs (9 atoms): 13 s (80 k-points, spin-polarised) and 16 s (240 k-points, light settings) on 4 vCPUs.", "r²SCAN single point, 3 runs (9 atoms): from 7 s (240 k-points, spin-polarised, light settings) to 10 s (768 k-points) on 16 vCPUs (AMD EPYC), summing to 25 s.", "r²SCAN relaxation, 2 runs (9 atoms, 4 steps): 9 s (324 k-points) and 14 s (768 k-points) on 16 vCPUs (AMD EPYC).", "r²SCAN single point with band energies (9 atoms, 405 k-points, bands at 434 k-points): 13 s on 16 vCPUs (AMD EPYC).", "Together these used 19 vCPU-minutes."]}}